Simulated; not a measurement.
{"formula": "LaRh3P", "space_group": "I4mm", "property": "plasma frequency and Fermi velocity", "method": {"name": "r²SCAN", "program": "The DFT code and BoltzTraP2 26.3.1", "known_error": "In our tests on 28 metals, its plasma frequencies missed the measured ones by 13% in the median and were mostly too high, most of all in the magnets Fe and FeSn, at 1.7 and 2.6 times the measured."}, "notes": ["BoltzTraP2 interpolated the bands from 210 irreducible k-points. The sums over the Fermi surface are at 300 K, without spin–orbit coupling. The plasma frequency is Drude's, unscreened. All electrons are taken to have one mean free path λ, which isn't calculated. Correlations that make electrons heavier are left out."], "structure": {"cell": {"a": 4.081, "c": 10.392}, "sites": [["La", "2a", 0, 0, 0], ["Rh", "2a", 0, 0, 0.4297], ["Rh", "4b", 0, 0.5, 0.2485], ["P", "2a", 0, 0, 0.6452]], "relaxed_in": "r²SCAN", "starting_structure": "a calculated one from the Alexandria database"}, "values": {"plasma_frequency_eV": 3.27, "rms_fermi_velocity_1e5_m_per_s": 3.75, "resistivity_times_mean_free_path_1e-16_ohm_m2": 18.0, "lowest_plasma_frequency_eV": 3.06, "highest_plasma_frequency_eV": 3.66, "resistivity_times_mean_free_path_along_best_axis_1e-16_ohm_m2": 14.4, "resistivity_times_mean_free_path_along_worst_axis_1e-16_ohm_m2": 20.6}, "ground_state": {"method": "r²SCAN", "program": "dft", "energy_above_hull_meV_per_atom": 0, "magnetic_order": "none"}, "notes_on_the_results": {"notes": ["The plasma frequency is 3.06 eV in the ab plane and 3.66 along c, with a root mean square of 3.27. On their own k-mesh, these sums have 0.50 states per eV and atom at the Fermi level.", "The resistivity times λ is 20.6 × 10⁻¹⁶ Ω m² in the ab plane and 14.4 along c, with a harmonic mean of 18.0."]}, "run_times": {"this_property": ["r²SCAN single point with band energies, 3 runs (5 atoms, 512 k-points): from 10 s (bands at 89 k-points) to 23 s (bands at 320 k-points) on 4 vCPUs (AMD EPYC), summing to 53 s.", "BoltzTraP2, band interpolation and Boltzmann transport, 2 runs (5 atoms, 3 bands): 3 s (89 irreducible k-points) and 4 s (210 irreducible k-points) on 4 vCPUs.", "Together these used 4.0 vCPU-minutes."]}}